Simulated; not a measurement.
{"formula": "ZrPdPtZn", "space_group": "F-43m", "property": "relaxed structure and formation energy", "method": {"name": "r²SCAN", "program": "our DFT code", "known_error": "On alloys and other crystals with few anions or none in our tests, it missed measured formation enthalpies by 0.05 eV per atom and volumes by 1.5% on average. Its competing phases and elements may have used any of our builds. Put on one zero, their energies agreed within 0.13 meV per atom in nine of ten, but about one magnetic run in fifty ended in another state."}, "notes": ["A learned potential took the relaxation's first steps, and DFT finished it. No distortion of lower symmetry was looked for, except any that an order of spins or orbitals brings, so the crystal may be unstable against one.", "The values with spin–orbit coupling rest on a further run, with no atom moved. All the others leave it out. In our tests on six compounds, our DFT code and VASP differed by 0.01 eV per atom on average in the coupling's effect on the formation energy.", "The hull is built from a list of measured and predicted phases of these elements, in the same method. Most of those were relaxed by a learned potential and then loosely by DFT, which in a few left the potential's cell as it was.", "In our tests the cohesive energies of 22 transition metals missed by 0.4 eV per atom on average, and a compound carries its elements' errors in proportion.", "The states at the Fermi level are averaged over about 0.1 eV.", "Our list of phases has no other structure of this formula, so none was compared."], "structure": {"cell": {"a": 6.401}, "sites": [["Zr", "4a", 0, 0, 0], ["Pd", "4c", 0.25, 0.25, 0.25], ["Pt", "4d", 0.75, 0.75, 0.75], ["Zn", "4b", 0.5, 0.5, 0.5]], "relaxed_in": "r²SCAN", "before_relaxation": {"source": "a calculated one from the Alexandria database", "space_group": "F-43m", "cell": {"a": 6.454}, "sites": [["Zr", "4a", 0, 0, 0], ["Pd", "4c", 0.25, 0.25, 0.25], ["Pt", "4d", 0.75, 0.75, 0.75], ["Zn", "4b", 0.5, 0.5, 0.5]]}}, "values": {"formation_energy_eV_per_atom": -0.818, "energy_above_hull_meV_per_atom": 83, "cohesive_energy_eV_per_atom": 5.05, "band_gap_eV": 0.0, "states_at_fermi_level_per_eV_per_atom": 0.54, "unenhanced_sommerfeld_coefficient_mJ_per_K2_per_mol_of_atoms": 1.28, "density_g_per_cm3": 11.6, "volume_Å3_per_atom": 16.39, "magnetic_order": "none", "formation_energy_with_spin_orbit_eV_per_atom": -0.807, "band_gap_with_spin_orbit_eV": 0.0, "states_at_fermi_level_with_spin_orbit_per_eV_per_atom": 0.54, "dimensions_of_bonding": 3, "is_polar": false, "nearest_neighbours_Å": {"Pd–Zn": 2.77, "Zr–Pd": 2.77, "Zr–Pt": 2.77}, "neighbours": {"Zr": "4 Pd at 2.77 Å, 4 Pt at 2.77 Å and 6 Zn at 3.20 Å", "Pd": "4 Zn at 2.77 Å, 4 Zr at 2.77 Å and 6 Pt at 3.20 Å", "Pt": "4 Zr at 2.77 Å, 4 Zn at 2.77 Å and 6 Pd at 3.20 Å", "Zn": "4 Pd at 2.77 Å, 4 Pt at 2.77 Å and 6 Zr at 3.20 Å"}, "lowest_mixture_of_other_formulas": [{"formula": "PdZn", "space_group": "P4/mmm", "share_of_atoms": 0.5, "formation_energy_eV_per_atom": -0.596, "structure_is_from": "the Materials Project"}, {"formula": "ZrPt", "space_group": "Cmcm", "share_of_atoms": 0.5, "formation_energy_eV_per_atom": -1.207, "structure_is_from": "the Materials Project"}], "energy_above_that_mixture_meV_per_atom": 83}, "notes_on_the_results": {"notes": ["The formation energy is relative to ω-Zr (lower in r²SCAN than its usual form), fcc Pd (ferromagnetic in r²SCAN, unlike the real metal; the moments lower that metal by about 10 meV per Pd atom), fcc Pt and hcp Zn.", "No lower state came from starting with parallel or opposed spins."]}, "run_times": {"relaxation_and_ground_state": ["The learned potential PET-MAD, first guess at the structure, which DFT may not use (4 atoms): 9 s on 4 vCPUs (AMD EPYC).", "Our DFT code, r²SCAN single point, 7 runs: from 5 s (4 atoms, 5×5×5 k-mesh, spin-polarised) to 20 s (8 atoms, 256 k-points, spin-polarised, light settings) on 4 vCPUs (Intel Xeon), summing to 68 s.", "Our DFT code, r²SCAN relaxation, 2 runs (4 atoms, 4 steps): 7 s (8×8×8 k-mesh) and 18 s (15×15×15 k-mesh) on 4 vCPUs (Intel Xeon).", "Our DFT code, r²SCAN single point with band energies (4 atoms, 9×9×9 k-mesh, bands at 132 k-points): 13 s on 4 vCPUs (Intel Xeon).", "Our DFT code, r²SCAN single point with density of states (4 atoms, 13×13×13 k-mesh): 13 s on 4 vCPUs (Intel Xeon).", "Our DFT code, r²SCAN+SOC single point with density of states (4 atoms, 13×13×13 k-mesh): 10 s on 16 vCPUs (Intel Xeon).", "Together these used 11 vCPU-minutes."]}}